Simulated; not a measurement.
{"material": "amorphous SiO₂/largely crystalline HfO₂ with an oxide layer of 50% Lu and 50% Nb", "family": "dipole layers between amorphous silica and largely crystalline hafnia", "design": {"dopant": "Nb", "codopant": "Lu", "share": 50}, "added_cations_1e14_per_cm2": {"Lu": 3.63, "Nb": 3.63}, "method": "Learned potentials made this structure. NEP89 quenched the two films, and PET-MAD relaxed them, and then, with every mass set to 25 u, melted the middle of the stack at 5000 K, held it at 3200 K for 4.5 ps, cooled it to 1400 K in 9 ps and then to 100 K, and relaxed it. r²SCAN at 500 eV (PAW, Γ point, dipole correction) then relaxed it for up to 12 steps, towards 0.12 eV/Å. Atoms tagged 0 stayed where the potentials put them, and those tagged 2 moved as one body. The undoped stacks' and crystalline oxides' values were calculated beforehand in the DFT code, with the same PAW files. A threshold shift is the vacuum step of a blank, which is the same stack with a layer of HfO₂, less this stack's.", "check_against_measurements": "This method missed its check: for six elements, differences between mean shifts were 0.32 V off, where 0.25 was allowed and predicting no change gives 0.44. That supports a large change's direction, and not its size. The other quantities are unchecked. No measured shift was compared for Lu. No measured shift was compared for Nb.", "limits": "There is no silicon channel, gate metal or fixed charge, and the layer was put at the interface by hand. The potentials have no explicit long-range electrostatics. PET-MAD's energies favour large dipoles more than r²SCAN's do, so it probably exaggerates differences between layers. The slab's free faces can set its gap. The melt's height is fixed by an assumed volume for each oxide, which the added thickness mostly repeats.", "note": "This is one small glass. Its step scatters from glass to glass by 0.6 to 1.2 V, depending on the layer, so only the mean of many is a prediction. A state's shares are as the DFT code divides it among the atoms, and another division would give other shares.", "zero_of_the_shifts": "The blank only adds HfO₂ to HfO₂, which should shift nothing, yet its vacuum step lies 0.26 ± 0.05 V from that of the stack with no layer, for an unknown cause. So the zero of these shifts is unsure by about that much, and those from the blank were mostly more negative than the measured ones.", "threshold_shift_of_all_cells_V": {"mean": 0.104, "standard_error": 0.074, "cells": 128, "mean_from_the_stack_with_no_layer": 0.369}, "r2SCAN": {"vacuum_step_hafnia_less_silica_eV": -1.701, "slab_gap_eV": 3.701, "highest_filled_state_shares": {"O": 0.9, "Si": 0.02, "Hf": 0.0, "Lu": 0.07, "Nb": 0.0}, "lowest_empty_state_shares": {"O": 0.34, "Si": 0.02, "Hf": 0.01, "Lu": 0.01, "Nb": 0.61}, "threshold_shift_V": -0.243, "largest_force_left_eV_per_angstrom": 0.059, "dopants": {"Lu": {"effective_coordination_number": 4.59, "oxygen_bond_angstrom": 2.152, "share_of_its_oxygens_on_Si": 0.5, "share_of_its_oxygens_on_Hf": 0.44}, "Nb": {"effective_coordination_number": 4.62, "oxygen_bond_angstrom": 1.923, "share_of_its_oxygens_on_Si": 0.42, "share_of_its_oxygens_on_Hf": 0.42}}, "Si_O_Si_bridges": 40, "oxygens_on_one_Si": 17, "O_O_bonds": 0}, "structure_from_the_learned_potentials": {"cell_angstrom": [10.5, 10.5, 30.0], "elements": "O O O O O Si Si O Si Si Si Si O O O O O O Si O O O Si O Si Si O Si Si O O O O O O Si O O O O Si O O O O Si Si Si O O O Si Si Si O O O O O O O Si O O O Si O O Si Si O O Hf Hf O Hf Hf O Hf O O O O O Hf O O O O Hf O O Hf Hf Hf Hf Hf O Hf O O Hf Hf O O O O O O O O Hf O O Hf O Hf O O O O O Hf O O Hf O O O O O Hf O O O O Hf O Hf O O O Hf O O O O O O O Lu Lu O O Nb O O O O Nb O O O Lu O Nb Lu Nb", "tags": "111000101010110100111100010011000101110011101011010100111101110001110000212121122211121111122121111122212111222222222221211111122122211121121222111111111111111111111111", "positions_angstrom": [[7.161, 0.514, 9.811], [1.013, 7.966, 9.661], [7.439, 4.454, 19.106], [3.056, 2.138, 5.562], [9.836, 2.84, 7.855], [6.588, 8.017, 8.811], [7.592, 2.44, 16.973], [6.633, 6.939, 7.607], [2.625, 8.248, 9.605], [5.746, 5.693, 7.119], [6.363, 4.673, 12.752], [9.728, 3.36, 6.3], [6.876, 1.088, 16.407], [0.441, 3.193, 14.791], [7.892, 8.933, 8.657], [8.302, 2.281, 11.225], [4.562, 0.267, 6.729], [6.863, 2.815, 7.795], [7.771, 6.571, 11.103], [2.213, 7.15, 13.361], [5.156, 3.651, 12.402], [6.617, 7.356, 10.272], [1.737, 2.535, 6.396], [1.404, 1.349, 7.472], [3.181, 6.99, 6.975], [0.285, 6.559, 10.074], [0.522, 5.616, 8.804], [4.098, 9.515, 7.596], [10.027, 9.913, 12.27], [4.798, 1.761, 14.337], [2.936, 9.624, 8.747], [5.341, 8.984, 8.485], [10.031, 4.957, 6.425], [9.262, 9.852, 10.826], [1.696, 6.51, 6.574], [9.913, 2.141, 11.33], [3.121, 8.428, 11.175], [0.879, 9.087, 12.219], [3.284, 7.019, 8.609], [5.412, 4.876, 8.481], [4.71, 2.165, 12.806], [0.28, 1.801, 10.006], [7.197, 5.09, 11.398], [1.871, 3.975, 7.164], [2.941, 9.655, 13.776], [6.883, 3.196, 6.2], [1.258, 5.882, 12.985], [2.368, 8.612, 12.661], [3.531, 8.483, 6.473], [9.855, 7.892, 15.584], [0.426, 2.668, 5.44], [2.6, 10.37, 15.382], [5.512, 3.273, 8.595], [0.095, 1.511, 8.427], [9.182, 6.64, 10.309], [6.723, 3.756, 16.624], [1.033, 5.974, 11.37], [10.395, 1.021, 12.456], [6.562, 4.777, 6.07], [5.887, 1.195, 12.078], [7.332, 6.907, 18.91], [8.491, 10.174, 9.425], [9.449, 0.382, 8.329], [4.343, 6.039, 6.395], [8.344, 2.953, 5.592], [6.801, 1.705, 10.815], [5.793, 2.731, 10.071], [8.002, 7.276, 12.536], [0.892, 5.282, 7.265], [4.426, 1.811, 6.353], [4.299, 2.592, 7.776], [5.72, 2.302, 5.505], [7.433, 1.894, 24.13], [0.437, 3.058, 20.404], [2.18, 0.75, 24.55], [0.449, 8.177, 20.439], [3.932, 1.901, 24.13], [3.748, 9.394, 18.652], [9.246, 0.32, 19.127], [2.177, 6.004, 24.558], [0.43, 3.154, 22.551], [9.18, 8.444, 24.499], [5.623, 7.026, 20.831], [2.105, 0.706, 17.021], [3.955, 2.932, 20.405], [5.685, 0.75, 24.553], [2.162, 4.501, 13.293], [2.072, 7.004, 20.15], [0.412, 1.747, 18.676], [7.495, 2.947, 20.462], [5.584, 9.532, 20.748], [0.428, 5.679, 22.743], [3.928, 7.154, 24.127], [2.243, 0.47, 19.1], [9.181, 9.812, 23.021], [5.732, 5.635, 19.413], [7.384, 8.297, 20.415], [5.674, 4.302, 20.953], [9.045, 5.722, 19.345], [10.135, 7.34, 18.447], [9.178, 6.002, 24.56], [0.429, 1.897, 24.13], [5.682, 9.815, 23.024], [3.932, 1.571, 18.88], [5.68, 6.006, 24.557], [2.263, 9.534, 20.871], [1.862, 1.254, 14.777], [2.116, 1.81, 20.622], [7.433, 0.429, 22.732], [5.68, 3.192, 24.504], [9.181, 3.189, 24.513], [2.179, 9.818, 23.021], [2.177, 8.445, 24.493], [0.429, 8.405, 22.54], [7.431, 7.151, 24.13], [0.429, 0.432, 22.735], [9.18, 4.561, 23.038], [7.44, 3.152, 22.551], [5.676, 8.446, 24.499], [9.235, 9.577, 20.826], [3.931, 8.406, 22.541], [5.808, 1.835, 20.556], [2.243, 5.3, 18.704], [7.999, 6.212, 15.357], [2.209, 4.297, 20.744], [0.881, 2.318, 16.63], [4.731, 7.035, 16.151], [7.435, 8.401, 22.543], [3.929, 5.678, 22.744], [7.666, 1.867, 18.578], [3.934, 0.432, 22.737], [5.68, 4.566, 23.035], [2.182, 3.192, 24.505], [7.399, 3.971, 13.801], [9.219, 1.787, 20.591], [9.183, 4.318, 20.94], [0.428, 7.153, 24.127], [4.11, 9.885, 16.009], [3.887, 8.183, 20.405], [9.179, 0.745, 24.551], [9.187, 7.044, 20.801], [7.432, 5.678, 22.743], [2.177, 4.565, 23.034], [3.932, 3.154, 22.548], [9.618, 10.122, 17.1], [0.606, 9.608, 18.984], [7.531, 9.712, 18.967], [5.669, 5.879, 13.534], [6.877, 8.74, 14.812], [0.16, 3.372, 12.054], [9.14, 4.427, 14.819], [5.735, 0.425, 18.992], [2.058, 6.911, 17.347], [4.258, 6.968, 18.682], [0.129, 8.593, 17.042], [1.856, 8.991, 16.066], [9.148, 9.475, 13.518], [9.16, 2.787, 16.54], [3.11, 2.052, 12.393], [3.563, 8.033, 17.068], [1.897, 3.822, 17.283], [10.359, 5.819, 13.767], [0.286, 4.678, 19.051], [5.831, 0.113, 14.987], [4.085, 4.401, 18.939], [1.535, 2.735, 13.282], [6.06, 5.446, 15.488], [8.327, 7.837, 14.297]]}, "structure_after_r2SCAN": {"cell_angstrom": [10.5, 10.5, 30.0], "elements": "O O O O O Si Si O Si Si Si Si O O O O O O Si O O O Si O Si Si O Si Si O O O O O O Si O O O O Si O O O O Si Si Si O O O Si Si Si O O O O O O O Si O O O Si O O Si Si O O Hf Hf O Hf Hf O Hf O O O O O Hf O O O O Hf O O Hf Hf Hf Hf Hf O Hf O O Hf Hf O O O O O O O O Hf O O Hf O Hf O O O O O Hf O O Hf O O O O O Hf O O O O Hf O Hf O O O Hf O O O O O O O Lu Lu O O Nb O O O O Nb O O O Lu O Nb Lu Nb", "tags": "111000101010110100111100010011000101110011101011010100111101110001110000212121122211121111122121111122212111222222222221211111122122211121121222111111111111111111111111", "positions_angstrom": [[7.165, 0.494, 9.844], [1.012, 8.02, 9.598], [7.752, 4.753, 18.917], [3.056, 2.138, 5.562], [9.836, 2.84, 7.855], [6.588, 8.017, 8.811], [7.812, 2.58, 16.838], [6.633, 6.939, 7.607], [2.629, 8.251, 9.58], [5.746, 5.693, 7.119], [6.478, 4.699, 12.687], [9.728, 3.36, 6.3], [7.024, 1.221, 16.359], [0.64, 3.423, 14.699], [7.892, 8.933, 8.657], [8.304, 2.334, 11.17], [4.562, 0.267, 6.729], [6.863, 2.815, 7.795], [7.808, 6.635, 11.085], [2.268, 7.3, 13.338], [5.253, 3.696, 12.368], [6.614, 7.398, 10.29], [1.737, 2.535, 6.396], [1.404, 1.349, 7.472], [3.181, 6.99, 6.975], [0.281, 6.625, 10.022], [0.522, 5.616, 8.804], [4.098, 9.515, 7.596], [10.09, 10.012, 12.23], [4.762, 1.85, 14.314], [2.936, 9.624, 8.747], [5.341, 8.984, 8.485], [10.031, 4.957, 6.425], [9.304, 9.877, 10.81], [1.696, 6.51, 6.574], [9.914, 2.23, 11.293], [3.169, 8.442, 11.12], [0.982, 9.257, 12.164], [3.284, 7.019, 8.609], [5.412, 4.876, 8.481], [4.731, 2.239, 12.771], [0.299, 1.829, 9.996], [7.28, 5.128, 11.326], [1.871, 3.975, 7.164], [3.104, 9.823, 13.622], [6.883, 3.196, 6.2], [1.322, 6.034, 12.936], [2.459, 8.738, 12.594], [3.531, 8.483, 6.473], [9.932, 8.083, 15.586], [0.426, 2.668, 5.44], [2.832, 10.594, 15.207], [5.512, 3.273, 8.595], [0.095, 1.511, 8.427], [9.182, 6.728, 10.236], [6.92, 3.871, 16.506], [1.032, 6.114, 11.341], [10.386, 1.13, 12.43], [6.562, 4.777, 6.07], [5.946, 1.232, 12.131], [7.638, 7.215, 18.758], [8.499, 10.17, 9.426], [9.449, 0.382, 8.329], [4.343, 6.039, 6.395], [8.344, 2.953, 5.592], [6.815, 1.713, 10.809], [5.77, 2.7, 10.067], [8.077, 7.317, 12.521], [0.892, 5.282, 7.265], [4.426, 1.811, 6.353], [4.299, 2.592, 7.776], [5.72, 2.302, 5.505], [7.756, 2.237, 23.953], [0.751, 3.369, 20.23], [2.503, 1.093, 24.373], [0.752, 8.477, 20.274], [4.256, 2.243, 23.953], [4.031, 9.665, 18.478], [9.571, 0.618, 18.97], [2.5, 6.347, 24.381], [0.753, 3.496, 22.374], [9.503, 8.786, 24.322], [5.933, 7.342, 20.662], [2.464, 0.974, 16.84], [4.283, 3.23, 20.224], [6.008, 1.093, 24.376], [2.237, 4.647, 13.121], [2.387, 7.325, 20.022], [0.732, 2.03, 18.51], [7.805, 3.261, 20.289], [5.904, 9.855, 20.568], [0.751, 6.022, 22.566], [4.251, 7.497, 23.95], [2.563, 0.758, 18.945], [9.504, 10.154, 22.844], [6.042, 5.95, 19.249], [7.693, 8.605, 20.251], [5.99, 4.626, 20.777], [9.35, 6.035, 19.205], [10.418, 7.661, 18.358], [9.501, 6.345, 24.383], [0.752, 2.24, 23.954], [6.005, 10.158, 22.848], [4.244, 1.849, 18.728], [6.003, 6.349, 24.38], [2.587, 9.872, 20.696], [1.962, 1.415, 14.617], [2.427, 2.135, 20.448], [7.756, 0.772, 22.555], [6.003, 3.535, 24.328], [9.504, 3.531, 24.336], [2.502, 10.16, 22.844], [2.5, 8.788, 24.316], [0.752, 8.748, 22.363], [7.754, 7.494, 23.953], [0.752, 0.775, 22.558], [9.503, 4.904, 22.861], [7.763, 3.494, 22.374], [5.999, 8.789, 24.322], [9.566, 9.904, 20.664], [4.254, 8.749, 22.364], [6.128, 2.155, 20.366], [2.555, 5.568, 18.535], [8.091, 6.29, 15.318], [2.532, 4.622, 20.547], [1.18, 2.535, 16.489], [4.87, 7.19, 16.01], [7.758, 8.744, 22.366], [4.252, 6.021, 22.567], [7.96, 2.114, 18.444], [4.257, 0.775, 22.56], [6.003, 4.909, 22.858], [2.505, 3.534, 24.328], [7.535, 3.986, 13.696], [9.542, 2.112, 20.416], [9.497, 4.639, 20.771], [0.751, 7.496, 23.95], [4.341, 10.031, 15.809], [4.188, 8.487, 20.242], [9.502, 1.088, 24.374], [9.486, 7.353, 20.673], [7.755, 6.021, 22.566], [2.5, 4.907, 22.857], [4.255, 3.497, 22.371], [9.954, 10.464, 16.932], [0.921, 9.896, 18.805], [7.873, 9.99, 18.798], [5.795, 5.914, 13.47], [6.976, 8.826, 14.795], [0.145, 3.492, 11.978], [9.244, 4.525, 14.742], [6.06, 0.712, 18.785], [2.267, 7.206, 17.239], [4.528, 7.245, 18.53], [0.375, 8.871, 16.904], [2.055, 9.24, 15.901], [9.222, 9.554, 13.478], [9.358, 2.9, 16.366], [3.167, 2.174, 12.267], [3.79, 8.291, 16.911], [2.209, 4.054, 17.131], [10.449, 5.988, 13.76], [0.586, 4.983, 18.872], [6.075, 0.294, 14.792], [4.419, 4.683, 18.743], [1.594, 2.885, 13.145], [6.13, 5.531, 15.433], [8.424, 7.921, 14.277]]}, "run_times": ["melt and quench of 2 cells with the learned potential PET-MAD, 64 runs (168 atoms): 2,389 to 7,216 s each on 4 vCPUs (AMD EPYC, Intel Xeon).", "r²SCAN relaxation, 128 runs (168 atoms): 129 to 948 s each on 16 vCPUs (AMD EPYC, Intel Xeon).", "HSE06 single point, 4 runs (168 atoms): 418 to 875 s each on 16 vCPUs (AMD EPYC, Intel Xeon)."]}